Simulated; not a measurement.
{"property": "adsorption energy", "adsorbate": "SiMe3Cl", "adsorbate_name": "chlorotrimethylsilane", "adsorbate_formula": "C3H9ClSi", "surface": "bare Rh(111)", "series": ["Adsorption of trimethylsilyl compounds, Me3SiX, on bare Rh(111), changing the group X", "Adsorption of the methylchlorosilanes on bare Rh(111), changing the number of Cl", "Adsorption of SiMe3Cl on the close-packed faces of bare metals, changing the metal"], "definition": "The energy of the slab with one adsorbate, less those of the relaxed clean slab and the free adsorbate, so that a negative one means binding. It has no zero-point, thermal or spin–orbit term.", "method": "Plane-wave PAW DFT, with a dipole correction and Gaussian smearing of 0.2 eV, extrapolated to none. r²SCAN+rVV10 relaxed the slabs at a cutoff of 570 eV with a shifted 2×2 mesh, and their energies are single points with a Γ-centred 3×3 mesh. rev-vdW-DF2 and vdW-DF2 each relaxed the lowest structure and its references again, with no search of its own (so a looser form may be lower in it) and with the slab scaled to its own lattice, at 510 eV (570 for vdW-DF2). The free adsorbate is in a box, at Γ with 0.01 eV of smearing, relaxed from a conformer that the learned potential OrbMol chose. The DFT code's cutoffs are the middle of a smooth edge, and its single points have its search for lower electronic states. The slab's runs have no spin, though r²SCAN+rVV10 would lower the clean one's free energy at this smearing by 0.10 eV by making it magnetic, which is probably an artefact.", "slab": "The slab was cut from the bulk crystal, with 4 atomic layers. The lowest 2 are held at the bulk's places. Its cell has 64 Rh, and one adsorbate on one side, which is 1.01 per nm².", "search": "The learned potential PET-MAD with D3 and another learned potential proposed poses from 240 starts and 48 further moves. DFT took a few steps in 10 trials, and went on to relax 3. The search was for the whole molecule, and didn't look for its reactions, whose products may lie much lower. Starts were put in contact, so a barrier may lie between the gas and a structure here.", "known_errors": "Against 16 measured energies of NH₃ and small organic molecules on Cu, Ag, Au and Pt, r²SCAN+rVV10 failed our check. It missed them by 0.22 eV on average (31% of their mean), always binding too strongly, and changes between like cases by 0.22 eV (42%). The other methods' errors in the energies were 11% in rev-vdW-DF2, 34% in vdW-DF2 and 55% in RPBE (4 cases). None of those adsorbates had Cl or Si. Against the RPA on its own structures, on Cu, Ru, Mo and TiN, r²SCAN+rVV10 bound molecules more strongly by 0.42 eV on average (44%, in 38 cases), and atoms and radicals by 0.45 eV (12%, in 17). rev-vdW-DF2 did so by 21% and 13%. In 70 random cases, two searches that were at least as thorough as this one differed by over 0.05 eV in five (by up to 1.2 eV, or about 50%), and in a sixth only one of them found a minimum with the molecule whole. So a lower structure is missed in a few per cent or more. In 25 cases, 1.3 to 2 times the area moved the energy by 0.02 eV on average (1%), and 0.19 at most. On ten metallic faces two more held layers moved CO's and O's energies by 0.06 eV on average (2%), and by 0.13 at most.", "adsorption_energy_eV": {"r²SCAN+rVV10": -0.89, "rev-vdW-DF2": -0.7, "vdW-DF2": -0.51}, "agreement": "The 3 functionals agree on the sign. They span 0.38 eV, or 43% of r²SCAN+rVV10's value.", "lower_product_from_another_start": {"about": "So in r²SCAN+rVV10 the whole adsorbate is at best metastable. The barrier to this wasn't calculated and may be high, and other products may lie lower.", "binding": "It is split into C2H6Si (bonded to the surface's Rh), CH3 (bonded to the surface's Rh) and Cl (bonded to the surface's Rh). Within the adsorbate 1 Si–C and 1 Si–Cl bonds opened.", "energy_from_the_same_zero_eV": {"r²SCAN+rVV10": -2.03, "rev-vdW-DF2": -1.65, "vdW-DF2": -0.48}}, "log10_of_the_desorption_rate_per_s": {"about": "Only an estimate, which takes the binding energy for the barrier. Its prefactor of 1e16 per second is assumed, and could be off by two or three powers of ten. Each 0.1 eV of error in the energy is about another, and r²SCAN+rVV10 mostly binds too strongly, so the true rate is probably higher, and may lie outside the range. A reaction may come first.", "150 °C": {"r²SCAN+rVV10": 5, "range_over_the_functionals": [5, 10]}, "300 °C": {"r²SCAN+rVV10": 8, "range_over_the_functionals": [8, 12]}}, "in_r²SCAN+rVV10": {"geometry": {"about": "A bond here is a distance within 0.4 Å of the sum of two covalent radii, or 0.3 Å with H.", "binding": "Its Cl is bonded to 1 Rh of the surface.", "bonds_to_the_surface": {"adsorbate Cl (which had bonds to 1 Si) to surface Rh": {"ang": [2.49], "bond_index_ICOBI": [0.21]}}, "height_of_its_lowest_Cl_over_the_outermost_Rh_ang": 2.56, "its_most_changed_bonds_free_and_adsorbed_ang": {"Si–Cl": [[2.081, 2.138]]}, "largest_move_in_the_slab_but_for_H_ang": {"Rh": 0.09}, "shortest_distance_to_its_periodic_images_ang": 5.84}, "parts_of_the_energy_eV": {"straining_the_slab": 0.04, "straining_the_adsorbate": 0.05, "between_its_periodic_images_without_the_slab": 0.0, "joining_the_two_in_those_shapes": -0.98}, "rVV10's_term_within_the_whole_eV": -0.5, "bader_charges_e": {"net_on_the_adsorbate's_atoms": 0.05, "at_its_closest_bonds_before_and_after": {"adsorbate Cl (which had bonds to 1 Si)": [-0.81, -0.73], "surface Rh": [-0.06, 0.04]}}, "dipole_of_the_free_adsorbate_debye": 2.26, "work_function_clean_and_covered_eV": [5.23, 3.96], "d_band_centre_of_the_clean_site_from_the_fermi_level_eV": {"Rh": -1.91}, "other_relaxed_structures": [{"binding": "Its H is near enough to the surface's Rh for a long or partial bond.", "closest_bonds": ["adsorbate H (which had bonds to 1 C) to surface Rh, 2.27 Å"], "energy_from_the_same_zero_eV": -0.6}], "structure": {"about": "In Å, from the slab's nearest atom, with z along the outward normal.", "cell_ang": [[10.714, 0.0, 0.0], [-5.357, 9.279, 0.0], [0.0, 0.0, 27.0]], "adsorbate": ["Si 1.45 -0.73 3.79", "C -0.15 0.13 3.42", "H -0.92 -0.20 4.13", "H -0.06 1.22 3.49", "H -0.52 -0.12 2.41", "C 2.07 -0.36 5.50", "H 1.38 -0.77 6.24", "H 3.05 -0.81 5.67", "H 2.16 0.71 5.67", "C 1.42 -2.54 3.42", "H 2.42 -2.99 3.48", "H 0.76 -3.06 4.13", "H 1.03 -2.74 2.41", "Cl 2.96 0.16 2.56"], "nearest_atoms_of_the_slab": ["Rh 0.00 0.00 0.00", "Rh 1.35 -2.33 0.00", "Rh 2.70 0.00 0.09", "Rh 0.02 -4.64 0.00", "Rh -2.66 0.00 0.00", "Rh -1.33 -2.32 0.00", "Rh 2.70 -4.64 0.00", "Rh -1.32 2.32 0.00", "Rh 4.04 2.34 -0.01", "Rh 5.40 0.00 -0.01", "Rh 1.35 2.34 0.00", "Rh 4.05 -2.34 0.00"]}}, "as_the_other_functionals_relaxed_it": {"rev-vdW-DF2": {"lattice_longer_by_percent": 0.6, "bond_from_its_Cl_to_Rh_ang": 2.52}, "vdW-DF2": {"lattice_longer_by_percent": 4.3, "binding": "Its Cl is near enough to the surface's Rh for a long or partial bond.", "distance_from_its_Cl_to_Rh_ang": 2.88}}, "orbital_levels_from_the_vacuum_eV": {"about": "An empty level within 1.2 eV of the vacuum is left out.", "r²SCAN+rVV10": {"free_adsorbate": {"highest_filled": -7.3}}}, "runs_below": "They are those on the slab with its adsorbate, and any that ran out of memory. The references' had like inputs, and are left out with their warnings. The first steps were stopped after six on purpose, which the DFT code can call a failure.", "run_times": ["relaxations with a learned potential, and not DFT (78 atoms): 17 s on one shared H100.", "search for poses with the learned potential PET-MAD-S 1.6.0 and D3 (78 atoms): 1,181 s on 16 vCPUs (Intel Xeon).", "r²SCAN+rVV10 first steps from several poses in the DFT code, 3 runs (78 atoms): 394 to 1,354 s each on 8 vCPUs (AMD EPYC, Intel Xeon).", "r²SCAN+rVV10 relaxation, 3 runs (78 atoms): 88 to 300 s each on 8 vCPUs (AMD EPYC, Intel Xeon).", "r²SCAN+rVV10 single point, 3 runs (78 atoms): 362 to 1,151 s each on 8 vCPUs (AMD EPYC, Intel Xeon).", "rev-vdW-DF2 relaxation, 2 runs (78 atoms): 211 to 237 s each on 8 vCPUs (Intel Xeon).", "rev-vdW-DF2 single point, 2 runs (78 atoms): 104 to 117 s each on 8 vCPUs (AMD EPYC).", "vdW-DF2 relaxation, 2 runs (78 atoms): 334 to 936 s each on 8 vCPUs (Intel Xeon).", "vdW-DF2 single point, 2 runs (78 atoms): 104 to 156 s each on 8 vCPUs (AMD EPYC, Intel Xeon)."]}